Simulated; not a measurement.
{"formula": "InN", "space_group": "P6_3mc", "property": "relaxed structure and ground state", "method": {"name": "r²SCAN", "program": "ABINIT 10.8.3", "in_general": "The crystal is relaxed with density functional theory in ABINIT, a plane-wave PAW code, using r²SCAN, a meta-GGA functional, with spin. DFT starts from a learned potential's guess (PET-MAD or PET-OMat) where that lies near the starting structure, and from the starting structure too where the guess goes far. A few collinear magnetic orders are tried wherever a moment survives, and the relaxation keeps the starting symmetry unless such an order lowers it. All this is at 0 K, for perfectly ordered crystals, without zero-point energy, spin–orbit coupling, a Hubbard U or long-range dispersion forces. ABINIT's PAW files are the JTH set, which was made with PBE.", "caveats": ["With this program's PAW files, the formation energies of some oxides, nitrides and fluorides lay 0.04 to 0.07 eV per atom from another program's in tests."]}, "structure": {"cell": {"a": 3.553, "c": 5.732}, "sites": [["In", "2b", "1/3", "2/3", 0], ["N", "2b", "1/3", "2/3", 0.3793]], "relaxed_in": "r²SCAN", "starting_structure": "a measured one from the Crystallography Open Database", "before_relaxation": {"space_group": "P6_3mc", "cell": {"a": 3.533, "c": 5.693}, "sites": [["In", "2b", "1/3", "2/3", 0], ["N", "2b", "1/3", "2/3", 0.375]]}}, "values": {"volume_Å3_per_atom": 15.66, "density_g_per_cm3": 6.83, "formation_energy_eV_per_atom": -0.084, "band_gap_eV": 0.0, "magnetic_order": "none"}, "measured": ["Measured at an unlisted temperature: a = 3.533 Å and c = 5.693 Å (Juza and Hahn, Zeitschrift für anorganische und allgemeine Chemie, 1938; COD 1010169). Cells that old were often given in kX units, and so may be 0.2% too short. The relaxed volume is 1.8% larger. In the measured cell, the relaxed fractional coordinates put every atom within 0.02 Å of its measured place."], "notes_on_the_results": {"notes": ["Relaxed InN: space group P6_3mc, 4 atoms in the primitive cell, 15.66 Å³ per atom, 6.83 g/cm³", "Neighbours: In has 4 N (3 at 2.16 and 1 at 2.17 Å) [InN₄ tetrahedron]. N has 4 In (3 at 2.16 and 1 at 2.17 Å). The shortest In–In distance is 3.52 Å.", "Formation energy: −0.084 eV per atom, from fcc In (space group Fm-3m) and N₂ molecules.", "Magnetism: no moments survive from a start with parallel spins.", "Band gap (r²SCAN): none, or under 0.05 eV, as the valence and conduction bands touch or nearly do. They are at most 0.03 eV apart, and the search goes no further. The density of states at the Fermi level, averaged over about 0.1 eV, is under 0.02 per eV per atom."]}, "run_times": {"this_calculation": ["ABINIT, r²SCAN single point (4 atoms, 100 k-points, spin-polarised, light settings): 44 s on 16 vCPUs (AMD EPYC).", "The learned potential PET-OMat, finite-difference Hessian to precondition DFT's relaxation, 2 runs (4 atoms): 9 to 11 s each on 4 vCPUs (AMD EPYC).", "ABINIT, r²SCAN relaxation, 2 runs (4 atoms, 2 steps): 66 s (486 k-points) and 2.4 min (2,250 k-points) on 16 vCPUs (AMD EPYC).", "ABINIT, r²SCAN single point with band energies (4 atoms, 847 k-points, bands at 620 k-points): 1.9 min on 16 vCPUs (AMD EPYC).", "Together these used 1.7 vCPU-hours."]}}